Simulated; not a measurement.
{"formula": "Sr5Zn", "space_group": "P4/mmm", "property": "Bader charges", "method": {"name": "r²SCAN, with Bader's analysis of the density", "program": "our DFT code", "known_error": "In our tests on over 100 crystals, our DFT code's and VASP's mean charges of an element differed by 0.01 e in the median, and by about 0.3 e at most, in perchlorates, where our DFT code's match a calculation with all the electrons."}, "notes": ["Sites are numbered by element in the order of the structure's list, and are given only where an element's atoms differ by 0.05 e or more.", "A Bader charge is not an oxidation state: in a salt it's usually smaller, and in an alloy it also counts how the atoms share the space.", "Our own script averages the atoms' charges, and gives any maximum of the density on a bond between two like atoms of a non-metal or metalloid to those atoms.", "Electrons between the atoms, as in an electride, count as an atom's unless the density has a maximum there."], "values": {"mean_charges_e": {"Sr": 0.36, "Zn": -1.8}, "charges_of_unlike_sites_e": {"Sr1": 0.05, "Sr2": 0.99, "Sr3": -0.12}, "mean_basin_volumes_Å3": {"Sr": 45.8, "Zn": 50.2}}, "structure": {"cell": {"a": 4.062, "c": 16.924}, "sites": [["Sr", "1a", 0, 0, 0], ["Sr", "2g", 0, 0, 0.3906], ["Sr", "2h", 0.5, 0.5, 0.194], ["Zn", "1d", 0.5, 0.5, 0.5]], "relaxed_in": "r²SCAN", "starting_structure": "a calculated one from the Alexandria database"}, "ground_state": {"method": "r²SCAN", "program": "our DFT code", "energy_above_hull_meV_per_atom": 23, "magnetic_order": "none"}, "run_times": {"this_property": ["Our DFT code, r²SCAN single point with Bader charges (6 atoms, 288 k-points): 16 s on 4 vCPUs (AMD EPYC)."]}}